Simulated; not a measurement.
{"formula": "NiRh2Ir", "space_group": "Pmmm", "property": "Mössbauer parameters", "of": {"nucleus": "193Ir"}, "method": {"name": "r²SCAN", "program": "dft", "known_error": "These runs use the DFT code's usual PAW data, as the ground state did."}, "notes": ["The hyperfine field rests on the calculated magnetic order, leaves out its orbital and dipolar parts, which can be as large, and isn't given as a value. It has hardly been tested at this nucleus, and may be several times off.", "Spin–orbit coupling is left out, which can move the gradients at and beside Ir. In our tests it moved some heavy elements' by next to nothing, and Bi's in Bi₂Se₃ by over half.", "The gradients are those of the magnetic state, whose order, uneven filling of the orbitals or slight distortion can give a site a gradient or an asymmetry that the structure's symmetry forbids.", "The remaining notes are on the crystal's structure and ground state.", "r²SCAN can give a metal moments that are too large, or that the real one lacks, and can choose the wrong order."], "structure": {"cell": {"a": 2.679, "b": 3.741, "c": 5.257}, "sites": [["Ni", "1a", 0, 0, 0], ["Rh", "2t", 0.5, 0.5, 0.2457], ["Ir", "1c", 0, 0, 0.5]], "relaxed_in": "r²SCAN", "starting_structure": "a calculated one from the Alexandria database"}, "values": {"sites": {"Ir": {"isomer_shift_mm_per_s": 0.73, "quadrupole_splitting_mm_per_s": -0.3, "Vzz_1e21_V_per_m2": -1.86, "asymmetry": 0.46, "Vzz_axis": "along c (towards a neighbouring Ni)", "contact_hyperfine_field_T": null}}}, "ground_state": {"method": "r²SCAN", "program": "dft", "energy_above_hull_meV_per_atom": 28, "magnetic_order": "antiferromagnetic"}, "notes_on_the_results": {"notes": ["The parameters are for atoms at rest. Velocities are for the γ ray of 73 keV. The splitting has the sign of eQVzz, for the ground level's tabulated quadrupole moment Q of +751 mb (Stone, IAEA, INDC(NDS)-0833, 2021).", "At Ir the calculation gives a contact hyperfine field of zero.", "By Löwdin's projections in the DFT code, Ir's d orbitals hold 7.84 electrons, and dxy + dx²−y² − (dxz + dyz)/2 − dz² is −0.09, with z along the axis of Vzz. These counts move charge from anions to cations, so they compare only between sites with like neighbours, and to about 0.03 electron. A positive imbalance makes Vzz more positive, but uneven p orbitals, which aren't counted, often outweigh it.", "The isomer shift is against Ir metal, from the density at the nucleus by a straight line that is fitted to the measured shifts of 7 sites. So few sites make the known error itself unsure, and five of them are complex ions, which we calculated in salts of our own choice."]}, "run_times": {"this_property": ["r²SCAN single point with electric field gradients (8 atoms, 3,876 k-points, spin-polarised): 2.4 min on 16 vCPUs (Intel Xeon).", "r²SCAN single point with electric field gradients on a coarser k-mesh as a check (8 atoms, 1,800 k-points, spin-polarised): 80 s on 16 vCPUs (Intel Xeon).", "r²SCAN single point (8 atoms, 2,090 k-points, spin-polarised): 57 s on 16 vCPUs (AMD EPYC).", "Together these used 75 vCPU-minutes."]}}